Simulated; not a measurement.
{"formula": "Eu2Mg17", "space_group": "P6_3/mmc", "property": "Bader charges", "method": {"name": "r²SCAN, with Bader's analysis of the density", "program": "our DFT code", "known_error": "In our tests on over 100 crystals, our DFT code's and VASP's mean charges of an element differed by 0.01 e in the median, and by about 0.3 e at most, in perchlorates, where our DFT code's match a calculation with all the electrons."}, "notes": ["A Bader charge is not an oxidation state: in a salt it's usually smaller, and in an alloy it also counts how the atoms share the space.", "Our own script averages the atoms' charges, and gives any maximum of the density on a bond between two like atoms of a non-metal or metalloid to those atoms.", "Electrons between the atoms, as in an electride, count as an atom's unless the density has a maximum there.", "The remaining notes are on the crystal's structure and ground state.", "r²SCAN puts Eu's filled 4f levels too high, which narrows the gap of a compound of divalent Eu or closes it, and its volume can be 5% too small.", "r²SCAN can choose the wrong magnetic order in a metal."], "caution": "Some of these results are doubtful; see the notes after them.", "structure": {"cell": {"a": 10.393, "c": 10.21}, "sites": [["Eu", "2b", 0, 0, 0.25], ["Eu", "2c", "1/3", "2/3", 0.25], ["Mg", "4f", "1/3", "2/3", 0.6012], ["Mg", "6g", 0.5, 0, 0], ["Mg", "12j", 0.3651, 0.0364, 0.25], ["Mg", "12k", 0.1648, 0.3296, 0.0211]], "relaxed_in": "r²SCAN", "starting_structure": "a calculated one from the Open Quantum Materials Database"}, "values": {"mean_charges_e": {"Eu": 1.12, "Mg": null}, "mean_basin_volumes_Å3": {"Eu": 26.8, "Mg": 19.4}, "electrons_outside_the_atoms_per_formula_unit": null}, "ground_state": {"method": "r²SCAN", "program": "our DFT code", "energy_above_hull_meV_per_atom": 0, "magnetic_order": "ferrimagnetic"}, "notes_on_the_results": {"notes": ["The density has maxima away from the nuclei, whose 9.20 electrons per formula unit belong to no atom.", "Some are so faint that a small change of the density could remove them. Mg has +0.41 e with them and about −0.13 without, so its charge is not settled.", "The basins leave out 20% of the cell, where the density is under 0.001 electrons per bohr³ or belongs to no atom.", "The remaining notes are on the crystal's structure and ground state.", "Its opposed Eu moments are equal, as in an antiferromagnet, and it counts as ferrimagnetic only because no symmetry relates their sites."]}, "run_times": {"this_property": ["Our DFT code, r²SCAN single point with Bader charges (38 atoms, 5×5×5 k-mesh, spin-polarised): 6.1 min on 16 vCPUs (AMD EPYC)."]}}